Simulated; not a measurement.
{"formula": "Pb3ZrTi2O9", "space_group": "Pmm2", "property": "second-order optical susceptibility", "method": {"name": "r²SCAN perturbation theory to third order, for the electrons at low frequency with the ions held", "program": "The DFT code, with our own scripts for the figures over directions", "known_error": "In our tests on 17 crystals with gaps over 1.5 eV in r²SCAN, a main entry was typically 15% from the one measured with infrared light and at worst 3 times it, in NaNO₂, and small entries were far rougher."}, "notes": ["The response has local fields but no excitons, and keeps r²SCAN's own gap, which is about 2.5 eV on its k-mesh, though a mesh can miss the band edges.", "d is half of χ⁽²⁾, in Voigt's notation with x, y and z along a, b and c. Symmetry, and Kleinman's at low frequency, gives the entries that aren't listed, and all change sign in the inverted crystal.", "A powder's d is Kurtz and Perry's root mean square over orientations, which ignores phase matching. The largest d is a size, without its sign.", "Where a cation has a lone pair, as Pb, Bi and Sn can, r²SCAN can greatly overstate the polar distortion, as it did in PbTiO₃ and Sn₂P₂S₆.", "The tests that give the known error had no compound of Pb.", "The values leave out spin–orbit coupling.", "The remaining notes are on the crystal's structure and ground state.", "The gap in r²SCAN is typically 20 to 30% too narrow, by our tests."], "values": {"powder_d_pm_per_V": 14.0, "largest_d_with_pump_and_harmonic_polarised_alike_pm_per_V": 17.2, "light_polarised_for_that_d": "at θ = 55° from z and φ = 0° from x", "d_pm_per_V": {"d31": 15.1, "d32": 13.7, "d33": -1.11}, "refractive_indices_for_light_polarised": {"along a": 2.433, "along b": 2.442, "along c": 2.373}, "miller_ratio_pm_per_V": 0.124}, "structure": {"cell": {"a": 3.965, "b": 11.792, "c": 4.367}, "sites": [["Pb", "1a", 0, 0, 0], ["Pb", "2g", 0, 0.3251, 0.0011], ["Zr", "1d", 0.5, 0.5, 0.5586], ["Ti", "2h", 0.5, 0.1622, 0.5511], ["O", "1b", 0, 0.5, 0.6613], ["O", "1c", 0.5, 0, 0.6529], ["O", "1d", 0.5, 0.5, 0.1114], ["O", "2g", 0, 0.1625, 0.6438], ["O", "2h", 0.5, 0.163, 0.1517], ["O", "2h", 0.5, 0.3231, 0.6486]], "relaxed_in": "r²SCAN", "starting_structure": "a calculated one from the Materials Project"}, "ground_state": {"method": "r²SCAN", "program": "dft", "energy_above_hull_meV_per_atom": 23, "magnetic_order": "none"}, "notes_on_the_results": {"notes": ["Miller's ratio is the powder's d over the cube of the mean linear susceptibility. The run bounds its own numerical error at 0.04 pm/V in an entry of d."]}, "run_times": {"this_property": ["r²SCAN DFPT Raman tensors and χ⁽²⁾ with their ground state (15 atoms, 72 k-points, further k-points of its own for the field's response): 90 s on 16 vCPUs (AMD EPYC)."]}}